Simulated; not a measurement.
{"formula": "In2Se2S", "space_group": "I4_1md", "property": "point defect", "of": {"defect": "Se vacancy"}, "method": {"name": "HSE06 supercell at one k-point, with the atoms held where r²SCAN+rVV10 left them after a search in PBEsol, and corrected for its size", "program": "VASP 6.6.1, with our DFT code for the band gap and the permittivities, and pydefect 0.10.1 for the correction", "known_error": "Seven anion vacancies' levels were 0.5 eV from measured ones on average."}, "notes": ["Charges from +2 to −2 were calculated, in a supercell of 50 atoms whose images lie 12.0 Å apart. There, at one mean-value k-point, away from Γ, VASP relaxed 14 defect structures with PBEsol, and then, with r²SCAN+rVV10, the best at each charge that the defect held. A relaxation stops, often at its first step in the second functional, once it is predicted to gain under 4 meV more in the first or 8 meV in the second, and that gain is counted. One that runs out of steps may have up to 50 meV left. The size correction (after Kumagai and Oba) uses a static permittivity of 7.1 to 8.3 by axis.", "Only the nearest neighbours are listed, so longer bonds may be left out.", "The remaining notes are on the crystal's structure and ground state.", "The gap in r²SCAN+rVV10 is typically 20 to 30% too narrow, by our tests."], "caution": "Some of these results are doubtful; see the notes after them.", "structure": {"cell": {"a": 7.421, "c": 11.952}, "sites": [["In", "8b", 0, 0.2388, 0], ["Se", "8b", 0, 0.24, 0.2171], ["S", "4a", 0, 0, 0.6297]], "relaxed_in": "r²SCAN+rVV10", "starting_structure": "a calculated one from the Alexandria database"}, "values": {"host_band_gap_eV": 2.35, "stable_charges": [2, 0, -2], "further_charges_may_be_stable": true, "transition_levels": [{"charges": "+2/0", "above_valence_band_eV": 0.84, "below_conduction_band_eV": 1.51}, {"charges": "0/-2", "above_valence_band_eV": 2.16, "below_conduction_band_eV": 0.19}]}, "ground_state": {"method": "r²SCAN+rVV10", "program": "our DFT code", "energy_above_hull_meV_per_atom": 86, "magnetic_order": "none"}, "notes_on_the_results": {"notes": ["VASP then ran HSE06 on five of the defect's structures and on the perfect cell, with the atoms held. Those are the states that were stable in r²SCAN or might become so, and the hybrid hasn't tested any other charge. The valence-band top is the perfect cell's highest level, moved by r²SCAN's step from its k-point to the true top, and the gap of 2.4 eV is HSE06's by our DFT code.", "As the Fermi level rises through the gap, the defect's charge goes from +2 to 0, then −2. (+2/0) lies 0.84 eV above the valence-band top and 1.51 eV below the conduction-band bottom. It takes more than one electron at once (negative U), and there the charge +1 lies 0.54 eV higher. (0/−2) lies 2.16 eV above the valence-band top and 0.19 eV below the conduction-band bottom. It takes more than one electron at once, but there the charge −1 lies 0.00 eV higher, so near that a negative U isn't shown.", "Counting from the valence-band top, the study from r²SCAN+rVV10's energies, in the same gap, has (+2/0) at 0.70 eV; (0/−1) at 1.99 eV; (−1/−2) at 2.08 eV.", "At a charge of +2, one In atom nearby moves 1.5 Å away from the site, and then has 2 S at 2.40 to 2.75 Å and 2 Se at 2.60 Å, while one other In atom moves 1.3 Å away from the site. At a charge of 0, one In atom nearby moves 1.5 Å away from the site, and then has 2 S at 2.41 to 2.83 Å and 2 Se at 2.58 to 2.62 Å. At a charge of −2, its 3 nearest In (at first 2.60 to 2.65 Å away) move by 0.2 to 0.7 Å inwards.", "At a charge of −2 at least one starting structure didn't settle, or rearranged the whole cell, and is left out. That near the conduction-band bottom, and at so high a charge, (0/−2) may not lie in the gap at all, given the error of the correction for the cell's size."]}, "run_times": {"this_property": ["Our DFT code, r²SCAN single point, 2 runs (10 atoms): 5 s (3×3×3 k-mesh) and 13 s (5×5×5 k-mesh) on 4 vCPUs (Intel Xeon).", "Our DFT code, r²SCAN single point with band energies, 4 runs (10 atoms): from 9 s (3×3×3 k-mesh, bands at 8 k-points) to 32 s (3×3×3 k-mesh, bands at 42 k-points) on 4 vCPUs (Intel Xeon), summing to 72 s.", "Our DFT code, HSE06 single point with band energies (10 atoms, 3×3×3 k-mesh, bands at 2 k-points): 61 s on 16 vCPUs (AMD EPYC).", "Our DFT code, r²SCAN DFPT Γ-point phonons, permittivity and Born charges with their ground state (10 atoms, 75 k-points, further k-points of its own for the field's response): 85 s on 4 vCPUs (AMD EPYC 9R45).", "pydefect, finite-size charge corrections, 19 runs: 2 to 3 s each on 4 vCPUs, summing to 42 s.", "Its runs, timed or not, include those on the perfect crystal, and the semilocal search for the defect's structures."]}}